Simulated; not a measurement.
{"subject": "Si with Bi on 3.12% of the Si sites (1.5×10²¹ cm⁻³)", "series": ["Dopants on 3.12% of the Si sites of Si (1.5×10²¹ cm⁻³)", "Bi in Si"], "host": {"name": "Si", "space_group": "Fd-3m", "conventional_vectors_ang": {"a": [5.444, 0.0, 0.0], "b": [0.0, 5.444, 0.0], "c": [0.0, 0.0, 5.444]}, "about": "Its lattice was relaxed beforehand in our DFT code, with r²SCAN.", "conduction_edge_at": "0.83 of the way from Γ to X", "valence_edge_at": "Γ"}, "cell": {"about": "One neutral dopant in a periodic cell with the undoped lattice, so the dopants form an ordered array, all of them substitutional, with no pairs, clusters or compensating defects. It doesn't show whether so much can be dissolved, or how much of it would be active in a real sample. In particular, one neutral dopant can't form a negative DX centre by taking another's electron.", "formula": "Si31Bi", "nearest_dopants_apart_ang": 9.4, "vectors_ang": [[-5.444, 5.444, 5.444], [5.444, -5.444, 5.444], [5.444, 5.444, -5.444]]}, "structure": {"method": "r²SCAN in VASP 6.6.1 (our patched build), on a k-mesh of 3×3×3, through Γ, with our own optimiser. PBEsol first relaxed 6 starts with no symmetry in a cell of 64 atoms: the dopant on its site, with its neighbours moved out or in, with a bond broken in either of two ways, and shaken. r²SCAN then relaxed the lowest few there, each with the symmetry that it nearly had, and the best once more with no symmetry and a bond stretched. The lowest, and up to three others that might be lower at this concentration, were then relaxed in this cell. A form with less symmetry is taken only if it's lower by about 0.03 eV. In r²SCAN, a dopant whose valence differs from the replaced atom's began with a moment, and unless one is given lost it, or was lower without it. A hybrid's own relaxation, which wasn't run, might trap a carrier that this leaves free.", "site": "Si site, beside 4 Si", "point_group": "-43m", "keeps_the_site's_symmetry": true, "dopant's_move_ang": 0.0, "bonds_ang": ["Si 2.626", "Si 2.626", "Si 2.626", "Si 2.626"], "the_replaced_atom's_bonds_ang": ["Si 2.357", "Si 2.357", "Si 2.357", "Si 2.357"], "atoms_near_the_dopant_ang": ["Bi 0.000 0.000 0.000", "Si -1.516 1.516 1.516", "Si -1.516 -1.516 -1.516", "Si 1.516 -1.516 1.516", "Si 1.516 1.516 -1.516", "Si -0.012 -2.759 2.759", "Si -2.759 -0.012 2.759", "Si 2.759 0.012 2.759", "Si 0.012 2.759 2.759", "Si 2.759 -2.759 -0.012", "Si -2.759 -2.759 0.012", "Si -0.012 2.759 -2.759", "Si 2.759 2.759 0.012", "Si -2.759 2.759 -0.012", "Si 0.012 -2.759 -2.759", "Si 2.759 -0.012 -2.759", "Si -2.759 0.012 -2.759"]}, "lattice_strain": {"method": "r²SCAN in VASP 6.6.1 (our patched build): the doped cell's stress, less the undoped cell's and corrected for the plane waves' cutoff and the forces left on its atoms, over the host's stiffness. This is the strain that would free the cell, to first order, averaged over the dopant's orientations. It includes the free carriers' own effect. The bands below are at the undoped lattice, and the gap's further change is the undoped host's under this strain, in r²SCAN.", "known_error": "Against measured lattices, for 17 dopants in Si, Ge, diamond, GaAs, GaSb and two oxides, the median error in the strain over the dopants' density was 0.25 Å³, or 9%, with every sign right, which passed our check. In those oxides, Nb's in SrTiO₃ was 1% too large, and Sn's in In₂O₃ 37% too small. It has no layered host.", "mean_linear_strain_percent": 0.714, "linear_strain_over_the_dopants'_density_ang3": 4.61, "gap's_further_change_eV": 0.036}, "bands": {"method": "Each method is a self-consistent run in VASP 6.6.1 (our patched build) on the structure above, with a Gaussian smearing of 0.08 eV and no spin–orbit coupling. Our own script unfolds its orbitals by projecting them on the host's Bloch states. A doped cell's band edge is where most of the weight of the host's edge state has gone, so the dopant's own states may lie in the gap beyond it. Where the dopant splits degenerate states, an edge or valley is the mean of those that fold onto one k-point of the cell. Changes are from the same cell with no dopant, and an edge's own shift is against the mean potential at the cores of the host's atoms beyond the dopant's neighbours. A share on an atom is that of the weight within all the atoms' spheres. Carriers count as free where over half of their orbital (or 35%, if that gives a whole number of them) lies on the host's few states nearest the edge, or nearly all on its nearest dozen, and the edge itself holds some. Two filled orbitals that share one such state evenly count as one. The plane waves reach 330 eV, with the PAW files Bi_d_GW and Si_GW. The undoped host's Fermi surface for that many carriers comes from fine k-meshes of its primitive cell, in the same method, at 0 K, and gives the rigid bands' values. The unfolded band's shift and slope at 4 pairs of k-points then give the values with the dopant, and those with the same carriers in a uniform background in its place. Those points lie away from the array's Bragg planes, on HSE06's surface for the nearest of 0.5, 1, 2 or 3 carriers in the cell. An ordered array also slows an orbital just by mixing in the host's states that it folds nearby, as a random alloy wouldn't. So the slope is divided by that which the same mixture of up to 14 of the nearest would have in the rigid bands. The Fermi level and the edges keep the array's repulsion between those states, except among nearly level ones, whose mean is taken. The optical mass is ne²/ε₀ωp², with ωp unscreened, so a measured plasma edge lies lower by about √ε∞. It has no enhancement by phonons. None of these functionals has the carriers' dynamical screening, which narrows a real doped crystal's gap, and only the hybrid has part of their exchange. The array folds host states near the conduction edge onto each other, and the dopant's self-consistent potential mixes them. The scattering potential is the root-mean-square matrix element between those that first become nearly level, about 0.13 eV from the edge and 1.15 Å⁻¹ apart, times the cell's volume. Where a second band is nearly level at the same wavevector, the mean includes the element with it too, which may be zero by symmetry. In the Born approximation the rate of scattering between them goes as its square. It isn't a mobility, and says nothing of scattering between other states. It's left out where the dopant mixes them strongly with further levels.", "known_error": "The masses missed our check against measured plasma energies: for 10 pairs of host and dopant, HSE06's median error was 32%, and the meta-GGAs' 19 to 34%. In HSE06, Mo in In₂O₃ got no mass, and counts as a miss. P in Ge was within 1%, Sn in In₂O₃ about 10% too light, C in GaAs 45% too heavy, and Nb in SrTiO₃ 65% too light. Two labs' masses for Al in ZnO themselves differ by a factor of 1.8. The rise of the absorption edge, or of the Fermi level over the valence edge, missed our check: for 10 donors in oxides and GaN, HSE06's was always above the measured one, by a median of 0.24 eV, or 82%, and the meta-GGAs' by 0.23 to 0.29 eV. It had the right order in 39 of the 41 pairs of one lab's samples that differ by over 0.05 eV. The gap's narrowing by carriers missed our check: for Si in β-Ga₂O₃ and Zn in GaAs, HSE06 gave only about 12% of that inferred from measurements, and the meta-GGAs about 5%. In our tests on F in ZnO and Al in Si, a cutoff of 620 eV with finer grids moved the meta-GGAs' change of gap, Fermi level and mass by at most 1%. For Al in 54 atoms of Si, a finer k-mesh moved HSE06's by 3%, 1% and under 1%. The array's shape matters. For 147 dopants in two shapes of cell, scaled to one concentration, r²SCAN's change of gap differed by a median of 0.012 eV (28% of it), and for one in ten by over 0.04 eV, or more than its own size. Between two shapes of cell, for 120 donors and acceptors in r²SCAN, the dopant's effect on the Fermi level differed by a median of 0.006 eV (2% of its depth), and for one in ten by over 0.04 eV (9%). Its effect on the mass differed by under 4% of the mass for nine in ten.", "HSE06, a screened hybrid": {"k_mesh": "2×2×2, shifted off Γ", "spin": "It was run without spin.", "outcome": "Each dopant gives 1 free electron to the host's conduction band, or 1.5×10²¹ cm⁻³.", "undoped_gap_eV": 1.142, "gap_change_eV": -0.167, "conduction_edge": {"shift_eV": -0.211, "weight_kept_percent": 84, "on_the_dopant_percent": 11.0, "split_between": [{"shift_eV": -0.211, "weight_percent": 84}, {"shift_eV": 0.3, "weight_percent": 12}]}, "valence_edge": {"shift_eV": -0.043, "weight_kept_percent": 97, "on_the_dopant_percent": 6.8}, "free_electrons": {"with_the_dopant": {"fermi_level_above_the_conduction_edge_eV": 0.402, "fermi_level_above_the_valence_edge_eV": 1.377, "optical_mass_in_electron_masses": 0.346, "unscreened_plasma_energy_eV": 2.48}, "undoped_in_a_uniform_background": {"gap_change_eV": -0.055, "fermi_level_above_the_conduction_edge_eV": 0.363, "optical_mass_in_electron_masses": 0.352, "unscreened_plasma_energy_eV": 2.47}, "undoped_with_rigid_bands": {"fermi_level_above_the_conduction_edge_eV": 0.358, "optical_mass_in_electron_masses": 0.357, "unscreened_plasma_energy_eV": 2.44, "states_at_the_fermi_level_per_eV_cm3": 7.6e+21}}, "band_at_the_fermi_surface": {"slope_over_the_undoped_band's": 1.03, "at_each_pair_of_k_points": [1.06, 1.03, 1.03, 1.03], "with_only_the_seven_nearest_put_down_to_the_array": 1.01, "with_the_array's_own_slowing": 0.96, "weight_kept_percent": 90, "on_the_dopant_percent": 9.0, "mostly_in_its_shell": "s", "on_the_replaced_atom_when_undoped_percent": 3.1}, "scattering_potential_for_electrons_eV_ang3": 62.0}, "r²SCAN, a meta-GGA": {"k_mesh": "6×6×6, shifted off Γ", "spin": "It was run without spin.", "outcome": "Each dopant gives 1 free electron to the host's conduction band, or 1.5×10²¹ cm⁻³.", "undoped_gap_eV": 0.779, "gap_change_eV": -0.113, "conduction_edge": {"shift_eV": -0.16, "weight_kept_percent": 85, "on_the_dopant_percent": 10.0, "split_between": [{"shift_eV": -0.16, "weight_percent": 85}, {"shift_eV": 0.323, "weight_percent": 11}]}, "valence_edge": {"shift_eV": -0.048, "weight_kept_percent": 96, "on_the_dopant_percent": 6.7}, "free_electrons": {"with_the_dopant": {"fermi_level_above_the_conduction_edge_eV": 0.385, "fermi_level_above_the_valence_edge_eV": 1.051, "optical_mass_in_electron_masses": 0.362, "unscreened_plasma_energy_eV": 2.43}, "undoped_in_a_uniform_background": {"gap_change_eV": -0.016, "fermi_level_above_the_conduction_edge_eV": 0.35, "optical_mass_in_electron_masses": 0.366, "unscreened_plasma_energy_eV": 2.42}, "undoped_with_rigid_bands": {"fermi_level_above_the_conduction_edge_eV": 0.349, "optical_mass_in_electron_masses": 0.367, "unscreened_plasma_energy_eV": 2.41, "states_at_the_fermi_level_per_eV_cm3": 7.8e+21}, "rigid_bands'_change_with_spin_orbit_coupling": {"fermi_level's_depth_eV": 0.0, "optical_mass_percent": 0}}, "band_at_the_fermi_surface": {"slope_over_the_undoped_band's": 1.01, "at_each_pair_of_k_points": [1.04, 1.01, 1.01, 1.01], "with_only_the_seven_nearest_put_down_to_the_array": 0.99, "with_the_array's_own_slowing": 0.95, "weight_kept_percent": 90, "on_the_dopant_percent": 8.4, "mostly_in_its_shell": "s", "on_the_replaced_atom_when_undoped_percent": 3.1}, "scattering_potential_for_electrons_eV_ang3": 58.0}, "TASK, a meta-GGA made for band gaps": {"k_mesh": "6×6×6, shifted off Γ", "spin": "It was run without spin.", "outcome": "Each dopant gives 1 free electron to the host's conduction band, or 1.5×10²¹ cm⁻³.", "undoped_gap_eV": 1.024, "gap_change_eV": -0.171, "conduction_edge": {"shift_eV": -0.217, "weight_kept_percent": 78, "on_the_dopant_percent": 12.0, "split_between": [{"shift_eV": -0.217, "weight_percent": 78}, {"shift_eV": 0.298, "weight_percent": 18}]}, "valence_edge": {"shift_eV": -0.047, "weight_kept_percent": 97, "on_the_dopant_percent": 6.8}, "free_electrons": {"with_the_dopant": {"fermi_level_above_the_conduction_edge_eV": 0.429, "fermi_level_above_the_valence_edge_eV": 1.283, "optical_mass_in_electron_masses": 0.35, "unscreened_plasma_energy_eV": 2.47}, "undoped_in_a_uniform_background": {"gap_change_eV": -0.034, "fermi_level_above_the_conduction_edge_eV": 0.366, "optical_mass_in_electron_masses": 0.355, "unscreened_plasma_energy_eV": 2.45}, "undoped_with_rigid_bands": {"fermi_level_above_the_conduction_edge_eV": 0.361, "optical_mass_in_electron_masses": 0.358, "unscreened_plasma_energy_eV": 2.44, "states_at_the_fermi_level_per_eV_cm3": 7.6e+21}}, "band_at_the_fermi_surface": {"slope_over_the_undoped_band's": 1.02, "at_each_pair_of_k_points": [1.06, 1.01, 1.01, 1.02], "with_only_the_seven_nearest_put_down_to_the_array": 0.99, "with_the_array's_own_slowing": 0.92, "weight_kept_percent": 87, "on_the_dopant_percent": 9.2, "mostly_in_its_shell": "s", "on_the_replaced_atom_when_undoped_percent": 3.1}, "scattering_potential_for_electrons_eV_ang3": 71.0}, "LAK, a meta-GGA made for gaps and bonding": {"k_mesh": "6×6×6, shifted off Γ", "spin": "It was run without spin.", "outcome": "Each dopant gives 1 free electron to the host's conduction band, or 1.5×10²¹ cm⁻³.", "undoped_gap_eV": 1.137, "gap_change_eV": -0.144, "conduction_edge": {"shift_eV": -0.177, "weight_kept_percent": 82, "on_the_dopant_percent": 11.0, "split_between": [{"shift_eV": -0.177, "weight_percent": 82}, {"shift_eV": 0.301, "weight_percent": 14}]}, "valence_edge": {"shift_eV": -0.034, "weight_kept_percent": 97, "on_the_dopant_percent": 7.0}, "free_electrons": {"with_the_dopant": {"fermi_level_above_the_conduction_edge_eV": 0.385, "fermi_level_above_the_valence_edge_eV": 1.378, "optical_mass_in_electron_masses": 0.38, "unscreened_plasma_energy_eV": 2.37}, "undoped_in_a_uniform_background": {"gap_change_eV": -0.009, "fermi_level_above_the_conduction_edge_eV": 0.341, "optical_mass_in_electron_masses": 0.385, "unscreened_plasma_energy_eV": 2.35}, "undoped_with_rigid_bands": {"fermi_level_above_the_conduction_edge_eV": 0.341, "optical_mass_in_electron_masses": 0.386, "unscreened_plasma_energy_eV": 2.35, "states_at_the_fermi_level_per_eV_cm3": 8.1e+21}}, "band_at_the_fermi_surface": {"slope_over_the_undoped_band's": 1.02, "at_each_pair_of_k_points": [1.05, 1.01, 1.01, 1.01], "with_only_the_seven_nearest_put_down_to_the_array": 0.98, "with_the_array's_own_slowing": 0.92, "weight_kept_percent": 87, "on_the_dopant_percent": 9.4, "mostly_in_its_shell": "s", "on_the_replaced_atom_when_undoped_percent": 3.1}, "scattering_potential_for_electrons_eV_ang3": 61.0}, "agreement": "The methods agree on the number of free carriers. At the undoped lattice the gap narrows in HSE06, r²SCAN, TASK and LAK. Against the rigid bands', the optical mass changes by no more than 8% in HSE06, r²SCAN, TASK and LAK."}, "run_times": ["PBEsol relaxation of a doped cell in VASP, 6 runs (64 atoms): 122 to 412 s each on 8 vCPUs (AMD EPYC, Intel Xeon).", "r²SCAN relaxation of a doped cell in VASP (64 atoms): 635 s on 16 vCPUs (AMD EPYC).", "r²SCAN relaxation of a doped cell in VASP (64 atoms): 1,091 s on 32 vCPUs (AMD EPYC).", "r²SCAN relaxation of a doped cell in VASP (32 atoms): 279 s on 8 vCPUs (AMD EPYC).", "r²SCAN bands of the doped cell in VASP (32 atoms): 471 s on 8 vCPUs (AMD EPYC).", "r²SCAN stress of the doped cell in VASP (32 atoms): 592 s on 8 vCPUs (AMD EPYC).", "r²SCAN stress of the undoped cell in VASP (32 atoms): 367 s on 8 vCPUs (AMD EPYC).", "r²SCAN bands of the undoped cell in VASP (32 atoms): 339 s on 8 vCPUs (Intel Xeon).", "r²SCAN bands of the undoped cell with carriers in a uniform background in VASP (32 atoms): 326 s on 8 vCPUs (AMD EPYC).", "TASK bands of the doped cell in VASP (32 atoms): 325 s on 8 vCPUs (Intel Xeon).", "TASK bands of the undoped cell in VASP (32 atoms): 466 s on 8 vCPUs (AMD EPYC).", "TASK bands of the undoped cell with carriers in a uniform background in VASP (32 atoms): 467 s on 8 vCPUs (AMD EPYC).", "LAK bands of the doped cell in VASP (32 atoms): 451 s on 8 vCPUs (Intel Xeon).", "LAK bands of the undoped cell in VASP (32 atoms): 378 s on 8 vCPUs (AMD EPYC).", "LAK bands of the undoped cell with carriers in a uniform background in VASP (32 atoms): 362 s on 8 vCPUs (AMD EPYC).", "HSE06 bands of the doped cell in VASP (32 atoms): 763 s on 16 vCPUs (Intel Xeon).", "HSE06 bands of the undoped cell in VASP (32 atoms): 625 s on 16 vCPUs (Intel Xeon).", "HSE06 bands of the undoped cell with carriers in a uniform background in VASP (32 atoms): 760 s on 16 vCPUs (AMD EPYC)."]}